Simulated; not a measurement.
{"subject": "Diffusion of one Ni adatom on bare InAs(110)", "series": ["Adatoms on bare InAs(110), in which the adatom changes", "Ni adatoms on bare faces of compounds and semiconductors, in which the substrate changes"], "substrate": "The cell has In₃₀As₃₀ and one adatom, in 12.90 × 12.16 Å at 90°, and is 24.6 Å high. The slab was cut from the bulk crystal, with 5 atomic layers and a bare, relaxed back. The lowest 2 are held. Its lattice constants are r²SCAN+rVV10's. The clean slab was relaxed in each semilocal method, also from one random shake, which found nothing lower by over 0.02 eV.", "method": {"r²SCAN+rVV10": "Plane-wave PAW in the DFT code, with a cutoff of 510 eV (the middle of a smooth one), 2 × 2 k-points shifted off Γ, Gaussian smearing of 0.01 eV extrapolated to zero, and a dipole correction. Spin is collinear, with a free moment. Each site and saddle is converged to 0.03 eV/Å on DFT's own forces, and each saddle's DFT curvature along its path is negative or nearly zero, unless a doubt says otherwise. Forces had an SCF tolerance of 1e-6 eV an atom, which is looser than the default. Each energy had the default, and the program's search for lower electronic states.", "rev-vdW-DF2": "Converged in the same way in the same cell, with a cutoff of 420 eV. Its points began at r²SCAN+rVV10's, and it had no search of its own for other sites or paths.", "PBEsol": "Converged in the same way in the same cell, with a cutoff of 420 eV. Its points began at r²SCAN+rVV10's, and it had no search of its own for other sites or paths.", "HSE06+D3(BJ)": "Single points on r²SCAN+rVV10's structures, at 420 eV, with the search for lower electronic states. D3 has its published weights, under which its coefficients can jump along a path, so the barriers are HSE06's without it. Only each route's highest saddle was repeated.", "search": "The learned potential PET-OMat-S v1.0.0 and then PET-OMAD-S v1.0.0, corrected to this case's 19 r²SCAN+rVV10 points, proposed the structures. From 16 unlike places it found 0 sites and traced 0 paths between sites. Exchange with the surface's atoms isn't covered. Every energy here is DFT's, but which sites a saddle joins, and the stability of each point in other directions, rest on that corrected potential. Routes that stop at a minimum beneath the surface weren't sought.", "left_out": "The energies have no zero-point or thermal part, and no spin–orbit coupling. The cell is neutral, and the surface has no defects but those named."}, "known_errors": ["Against 87 measured barriers on flat faces, mostly of metals, r²SCAN+rVV10's median error is 26% (0.08 eV), more often too high than too low, which misses our mark of 20%. Between cases that share an adatom or a substrate and differ by over 0.1 eV, it has the right order in 169 of 186 pairs, with a mean error of 47% of the mean difference. The measurements have errors too, and those of different laboratories sometimes differ severalfold. Only 9 of them aren't on metals (Ge(001), Si(001), TiO2(110), graphene), and there the median error is 31% (0.09 eV), or 26% in PBEsol.", "Against 26 measured adsorption energies of metal atoms, nearly all on metals, r²SCAN+rVV10's median error is 26% (0.53 eV; always guessing the measured median gives 15%), and it binds too strongly in 21. That misses our mark of 10%.", "A harder search from other starts, begun on another potential, was made for 19 random cases of this sort (4 slower ones, on the less symmetric faces above all, had not ended, and may do worse). It changed 1 of 18 barriers by over 0.03 eV (+0.12 eV), and 3 more had a value in only one of the searches. Rearranged structures are only met by chance, and it met one over 0.1 eV below the usual search's lowest in 4 of those cases. In one its lowest site was 0.1 eV (3%) lower.", "Thicker or wider slabs of this sort weren't tried with an adatom."], "meanings": "An adsorption energy is from the clean slab and the free atom, and is negative where the atom binds. A barrier for hopping is the highest saddle on the lowest route that was found from the adatom's lowest site to a copy of it, less that site's energy. A structure counts as rearranged, and not as a site, if an atom of the slab has left its place, or if the adatom lies over 2 Å below where it would touch the slab from above (by covalent radii).", "doubts": ["Some of these results are doubtful; see the notes after them."], "energies_eV": {"adsorption energy in the rearranged structure": {"r²SCAN+rVV10": -3.526, "rev-vdW-DF2": -3.779, "PBEsol": -4.427, "HSE06+D3(BJ)": -2.706}}, "not_found": ["r²SCAN+rVV10 has no barrier for hopping in the easiest direction, as the starts that were followed sank or reacted on the learned potential. That is no proof that DFT has no site on the surface."], "agreement_between_methods": ["They agree on the sign of each energy that more than one of them gives."], "sites_and_saddles_in_r²SCAN+rVV10": {"rearranged structure": {"place": "beneath the surface", "nearest_neighbours_A": "1 As at 2.39, 1 In at 2.52, 1 In at 2.53, 1 As at 2.61, 1 As at 2.64, 1 In at 2.96", "height_over_the_clean_slab's_outermost_atom_A": -1.31, "most_displaced_atom_of_the_slab": "In, by 0.20 Å", "adatom's_Bader_charge_e": -0.04, "adatom's_Hirshfeld_moment_muB": 0.0, "highest_filled_and_lowest_empty_level_at_the_sampled_k_points_from_the_vacuum_eV": {"r²SCAN+rVV10": [-4.81, -3.67], "HSE06+D3(BJ)": [-5.07, -3.49]}, "atoms_around_the_adatom_A": "Ni 0.00 0.00 0.00; As -0.01 1.99 1.33; In 2.28 0.78 0.72; In -2.30 0.77 0.71; As 2.06 -1.16 -1.10; As -2.09 -1.16 -1.10; In -0.01 -2.81 -0.96; In -0.01 3.28 -0.99; As -0.01 1.91 -3.26; In 2.12 0.36 -3.25; In -2.15 0.36 -3.25"}}, "clean_surface": {"band_edges_on_a_Γ_centred_2x2_mesh_from_the_vacuum_eV": {"r²SCAN+rVV10": [-5.1, -4.14], "HSE06+D3(BJ)": [-5.23, -3.97]}, "the_same_at_the_k_points_of_the_adatom's_runs,_which_can_miss_the_edges": {"r²SCAN+rVV10": [-5.4, -3.71], "HSE06+D3(BJ)": [-5.54, -3.54]}}, "free_atom": {"moment_muB": {"r²SCAN+rVV10": 2.0, "rev-vdW-DF2": 2.0, "PBEsol": 2.0, "HSE06+D3(BJ)": 2.0}}, "notes_on_the_results": {"doubts": ["For the free atom, the program warned in rev-vdW-DF2 of unfinished search."]}, "run_times": ["r²SCAN+rVV10 relaxation of a clean slab (60 atoms): 108 s on 16 vCPUs (AMD EPYC).", "search for sites and paths on the learned potential PET-OMat-S v1.0.0 (61 atoms): 150 s on 8 vCPUs (Intel Xeon).", "r²SCAN+rVV10 single points that steer the search in the DFT code, 10 runs (61 atoms): 186 to 1,647 s each on 16 vCPUs (AMD EPYC, AMD EPYC 9755, Intel Xeon, Intel Xeon 6975P-C, Intel Xeon Platinum 8259CL, Intel Xeon Platinum 8488C).", "search for sites and paths on the learned potential PET-OMAD-S v1.0.0, corrected to the DFT points so far, 3 runs (61 atoms): 61 to 311 s each on 8 vCPUs (AMD EPYC, Intel Xeon).", "r²SCAN+rVV10 points that settle a minimum, and its search for lower states, in the DFT code (61 atoms): 557 s on 16 vCPUs (Intel Xeon).", "r²SCAN+rVV10 single point of a clean slab, with the search for lower states, in the DFT code (60 atoms): 111 s on 16 vCPUs (AMD EPYC).", "r²SCAN+rVV10 states of a free atom in the DFT code (1 atoms): 150 s on 8 vCPUs (AMD EPYC).", "r²SCAN+rVV10 single point of a clean slab, for its band edges, in the DFT code (60 atoms): 16 s on one H200.", "rev-vdW-DF2 relaxation of a clean slab, 2 runs (60 atoms): 60 to 90 s each on 16 vCPUs (AMD EPYC).", "rev-vdW-DF2 single point of a clean slab, with the search for lower states, in the DFT code (60 atoms): 99 s on 16 vCPUs (AMD EPYC).", "rev-vdW-DF2 states of a free atom in the DFT code (1 atoms): 288 s on 8 vCPUs (AMD EPYC).", "rev-vdW-DF2 points that settle a minimum, and its search for lower states, in the DFT code (61 atoms): 210 s on 16 vCPUs (AMD EPYC).", "PBEsol relaxation of a clean slab, 2 runs (60 atoms): 11 to 75 s each on 16 vCPUs (AMD EPYC).", "PBEsol single point of a clean slab, with the search for lower states, in the DFT code (60 atoms): 97 s on 16 vCPUs (AMD EPYC).", "PBEsol states of a free atom in the DFT code (1 atoms): 58 s on 8 vCPUs (AMD EPYC).", "PBEsol points that settle a minimum, and its search for lower states, in the DFT code (61 atoms): 191 s on 16 vCPUs (Intel Xeon).", "HSE06+D3(BJ) single point of a clean slab, with the search for lower states, in the DFT code (60 atoms): 39 s on one H200.", "HSE06+D3(BJ) states of a free atom in the DFT code (1 atoms): 130 s on 8 vCPUs (AMD EPYC).", "HSE06+D3(BJ) single point of a clean slab, for its band edges, in the DFT code (60 atoms): 11 s on one H200.", "HSE06+D3(BJ) single points, with the search for lower states, in the DFT code (61 atoms): 914 s on 32 vCPUs (AMD EPYC 9755)."]}